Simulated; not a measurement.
{"formula": "Bi2Ge3O9", "space_group": "P6_3/m", "property": "point defect", "of": {"defect": "Sb on Ge's site"}, "method": {"name": "HSE06 supercell at one k-point, with the atoms held where r²SCAN left them after a search in PBEsol, and corrected for its size", "program": "VASP 6.6.1, with our DFT code for the band gap and the permittivities, and pydefect 0.10.1 for the correction", "known_error": "Twenty donors' levels were 0.13 eV from measured ones on average, but the eight deeper than 0.1 eV were 0.3 off and the worst 1.2."}, "notes": ["Charges from +1 to −1 were calculated, in a supercell of 84 atoms whose images lie 9.9 Å apart. There, at one mean-value k-point, away from Γ, VASP relaxed ten defect structures with PBEsol, and then, with r²SCAN, the best at each charge that the defect held. A relaxation stops, often at its first step in the second functional, once it is predicted to gain under 4 meV more in the first or 8 meV in the second, and that gain is counted. One that runs out of steps may have up to 50 meV left. The size correction (after Kumagai and Oba) uses a static permittivity of 8.5 to 11.9 by axis.", "Only the nearest neighbours are listed, so longer bonds may be left out.", "In such a compound of Bi, HSE06's gap may be too wide as well as too narrow, and the levels' depths err with it.", "The remaining notes are on the crystal's structure and ground state.", "With spin–orbit coupling a gap in r²SCAN is usually too narrow, so it needn't be nearer the real one than the gap without."], "caution": "Some of these results are doubtful; see the notes after them.", "structure": {"cell": {"a": 7.001, "c": 9.904}, "sites": [["Bi", "4f", "1/3", "2/3", 0.0265], ["Ge", "6h", 0.2915, 0.0745, 0.25], ["O", "6h", 0.0662, 0.7999, 0.25], ["O", "12i", 0.0787, 0.6507, 0.603]], "relaxed_in": "r²SCAN", "starting_structure": "a measured one from the Crystallography Open Database"}, "values": {"host_band_gap_eV": 4.53, "stable_charges": [1, -1], "transition_levels": [{"charges": "+1/-1", "above_valence_band_eV": 2.51, "below_conduction_band_eV": 2.02}]}, "ground_state": {"method": "r²SCAN", "program": "our DFT code", "energy_above_hull_meV_per_atom": 21, "magnetic_order": "none"}, "notes_on_the_results": {"notes": ["VASP then ran HSE06 on three of the defect's structures and on the perfect cell, with the atoms held. Those are the states that were stable in r²SCAN or might become so, and the hybrid hasn't tested any other charge. The valence-band top is the perfect cell's highest level, moved by r²SCAN's step from its k-point to the true top, and the gap of 4.5 eV is HSE06's by our DFT code. These values leave out spin–orbit coupling, which narrows the ground state's gap by 0.15 eV.", "As the Fermi level rises through the gap, the defect's charge goes from +1 to −1. (+1/−1) lies 2.51 eV above the valence-band top and 2.02 eV below the conduction-band bottom. It takes more than one electron at once (negative U), and there the charge 0 lies 0.29 eV higher.", "Counting from the valence-band top, the study from r²SCAN's energies, in the same gap, has (+1/−1) at 2.42 eV.", "At a charge of +1, it has 5 O at 1.87 to 2.11 Å, where Ge had 4 O at 1.73 to 1.78 Å, and lies 0.5 Å off the site, and 2 O atoms have moved 1.0 to 1.1 Å off their sites. At a charge of −1, it has 3 O at 1.97 to 2.04 Å, where Ge had 4 O at 1.73 to 1.78 Å, and lies 0.5 Å off the site, and 2 O atoms have moved 1.4 to 1.6 Å away from the defect's site.", "At a charge of −1, HSE06 leaves a force of 0.9 eV/Å, net of any in the perfect cell, on an atom, so that state might gain up to some tenths of an eV by relaxing.", "The remaining notes are on the crystal's structure and ground state.", "Without spin–orbit coupling, a wide gap in r²SCAN of an oxide of Bi is typically within about 10% of the measured edge of absorption."]}, "run_times": {"this_property": ["Our DFT code, r²SCAN single point, 2 runs (28 atoms): 14 s (48 k-points) and 19 s (108 k-points) on 4 vCPUs.", "Our DFT code, HSE06 single point (28 atoms, 18 k-points): 51 s on 16 vCPUs (AMD EPYC).", "Our DFT code, r²SCAN single point with band energies (28 atoms, 48 k-points, bands at 4 k-points): 9 s on 4 vCPUs (Intel Xeon 6975P-C).", "Our DFT code, r²SCAN DFPT Γ-point phonons, permittivity and Born charges with their ground state (28 atoms, 48 k-points, 48-point k-mesh for the density and further k-points of its own for the field's response): 2.8 min on 4 vCPUs (AMD EPYC 9R05).", "pydefect, finite-size charge corrections, 11 runs: 2 to 3 s each on 4 vCPUs, summing to 27 s.", "Its runs, timed or not, include those on the perfect crystal, and the semilocal search for the defect's structures."]}}